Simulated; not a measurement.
{"formula": "SrCa2P2", "space_group": "P-3m1", "property": "lattice thermal conductivity", "of": {"temperature_K": 600}, "method": {"name": "the phonons' Boltzmann equation with three-phonon, four-phonon and isotope scattering, and wave-like tunnelling between branches, on forces from r²SCAN+rVV10", "program": "The DFT code, phono3py 4.13 and FourPhonon 1.3, with our own scripts for the force constants", "known_error": "In our test of r²SCAN near 300 K on 44 crystals that are bonded in three dimensions, it lay typically 13% above single crystals' measured values and 50% above polycrystals', and one in ten was off by a factor of 2."}, "notes": ["The crystal is taken as perfectly ordered, and any mixing of its elements on one kind of site, as in a solid solution, would usually lower the conductivity, and greatly if their masses differ widely.", "The conductivity is a mean over directions, for the perfect lattice as it is at 0 K, whether or not that survives to this temperature.", "The force constants were fitted to the forces in 114 randomly displaced supercells, with Born charges found by perturbation theory with r²SCAN.", "The strongest bonds set the cubic forces' share, which says little of a loosely held atom.", "The carriers' medians are weighted by the heat that each mode carries, and that of the free path needn't be the product of the other two. These medians follow whichever modes still carry the heat, so more scattering can raise them.", "Branches are counted from the lowest at each wavevector.", "The phonons' mesh has 2,475 wavevectors, and a listed mode's share of the heat is that of all its equivalent wavevectors together. The modes nearest Γ also stand for the longer waves that the mesh misses, so their shares, and those of the lowest frequencies, depend on the mesh.", "Tunnelling between branches is in the conductivity, and is left out of the shares of the heat and of the medians.", "The grains' walls are taken to scatter every phonon. The values by axis within one grain have the bulk crystal's tunnelling.", "Wavevectors q are in the reciprocal axes of the conventional cell.", "The remaining notes are on the crystal's structure and ground state.", "The gap in r²SCAN+rVV10 is typically 20 to 30% too narrow, by our tests."], "structure": {"cell": {"a": 4.689, "c": 7.435}, "sites": [["Sr", "1a", 0, 0, 0], ["Ca", "2d", "1/3", "2/3", 0.3532], ["P", "2d", "1/3", "2/3", 0.7555]], "relaxed_in": "r²SCAN+rVV10", "starting_structure": "a calculated one from the Alexandria database"}, "values": {"conductivity_W_per_m_K": 2.3, "conductivity_by_axis_W_per_m_K": {"a": 2.4, "b": 2.4, "c": 2.0}, "isotopically_pure_conductivity_W_per_m_K": 2.3, "conductivity_in_100_nm_grains_W_per_m_K": 1.7, "conductivity_by_axis_within_one_100_nm_grain_W_per_m_K": {"a": 1.8, "b": 1.8, "c": 1.6}, "frequency_below_which_heat_is_carried_in_100_nm_grains_cm-1": {"50%": 69, "90%": 235}, "percent_of_heat_by_the_lowest_three_branches_in_100_nm_grains": 65, "lattice_thermal_diffusivity_mm2_per_s": 1.6, "isochoric_heat_capacity_MJ_per_m3_K": 1.44, "heat_carriers": {"median_free_path_nm": 18, "median_speed_km_per_s": 3.1, "median_lifetime_ps": 5.1, "percent_of_heat_capacity_that_carries_half_the_heat": 1.0}, "frequency_below_which_heat_is_carried_cm-1": {"50%": 57, "90%": 182}, "percent_of_heat_by_frequency_cm-1": {"0 to 50": 42, "50 to 100": 32, "100 to 150": 12, "150 to 200": 4, "200 to 250": 3, "250 to 300": 5, "over 300": 1}, "percent_of_heat_by_branch": {"1": 22, "2": 28, "3": 23, "4": 7, "5": 3, "6": 3, "7 to 15": 13}, "modes_that_carry_the_most_heat": [{"branch": 3, "at": "q = (1/15, 0, 0)", "equivalent_wavevectors": 6, "frequency_cm-1": 30, "speed_km_per_s": 5.5, "lifetime_ps": 28, "percent_of_heat": 5.9}, {"branch": 2, "at": "q = (1/15, 0, 1/11)", "equivalent_wavevectors": 6, "frequency_cm-1": 24, "speed_km_per_s": 3.6, "lifetime_ps": 55, "percent_of_heat": 3.9}, {"branch": 1, "at": "q = (1/15, 0, 1/11)", "equivalent_wavevectors": 6, "frequency_cm-1": 19, "speed_km_per_s": 3.4, "lifetime_ps": 46, "percent_of_heat": 2.9}, {"branch": 3, "at": "q = (0, 1/15, 1/11)", "equivalent_wavevectors": 6, "frequency_cm-1": 41, "speed_km_per_s": 5.8, "lifetime_ps": 15, "percent_of_heat": 2.7}, {"branch": 2, "at": "q = (1/15, 1/15, 1/11)", "equivalent_wavevectors": 12, "frequency_cm-1": 33, "speed_km_per_s": 3.7, "lifetime_ps": 16, "percent_of_heat": 1.9}, {"branch": 1, "at": "q = (1/15, 0, 0)", "equivalent_wavevectors": 6, "frequency_cm-1": 16, "speed_km_per_s": 3.0, "lifetime_ps": 29, "percent_of_heat": 1.8}, {"branch": 2, "at": "q = (1/15, 0, 0)", "equivalent_wavevectors": 6, "frequency_cm-1": 20, "speed_km_per_s": 3.7, "lifetime_ps": 18, "percent_of_heat": 1.7}, {"branch": 3, "at": "q = (0, 0, 1/11)", "equivalent_wavevectors": 2, "frequency_cm-1": 18, "speed_km_per_s": 4.3, "lifetime_ps": 52, "percent_of_heat": 1.6}], "heat_capacity_weighted_anharmonic_linewidth_percent_of_frequency": 3.9, "cubic_forces_at_classical_thermal_displacements_percent_of_harmonic": 25, "four_phonon_percent_of_heat_carrying_phonons_scattering": 12, "tunnelling_percent_of_conductivity": 8}, "ground_state": {"method": "r²SCAN+rVV10", "program": "dft", "energy_above_hull_meV_per_atom": 0, "magnetic_order": "none"}, "notes_on_the_results": {"notes": ["The conductivity would be 13% higher without four-phonon scattering, and 1% lower in the relaxation-time approximation.", "Our own correction for the longest sound waves, which phono3py's mesh samples poorly, gives 10% of the conductivity.", "Tunnelling isn't calculated again for the mean values without four-phonon scattering, with one isotope of each element and in grains, but is held at 0.18 W/(m K).", "By the fitted force constants, the lowest optical mode at Γ is 111 cm⁻¹, moving the atoms mostly perpendicular to c, with 62% of its kinetic energy on Sr, 24% on Ca and 15% on P; and the lowest mode of the waves that double the cell, at A, is 68 cm⁻¹, moving the atoms mostly perpendicular to c, with 79% of its kinetic energy on Sr and 11% on P.", "A separate calculation of its harmonic spectrum, by frozen waves, found no imaginary mode at its own wavevectors."]}, "run_times": {"this_property": ["Drawing of randomly displaced supercells: 1 s on 4 vCPUs (AMD EPYC).", "r²SCAN+rVV10 single point, 58 runs: from 5 s (30 atoms, 8 k-points) to 24 s (30 atoms, 16 k-points) on 16 vCPUs, summing to 10 min.", "r²SCAN+rVV10 single point, 60 runs: from 9 s (20 atoms, 2×2×2 k-mesh) to 24 s (20 atoms, 16 k-points) on 4 vCPUs (AMD EPYC), summing to 15 min.", "r²SCAN DFPT permittivity and Born charges with their ground state (5 atoms, 144 k-points, further k-points of its own for the field's response): 12 s on 4 vCPUs (AMD EPYC).", "phono3py and FourPhonon, phonon Boltzmann transport with three-phonon scattering and randomly sampled four-phonon processes, after a fit of force constants to given forces (5 atoms, 2,475 three-phonon q-points): 2.7 min on 16 vCPUs (Intel Xeon).", "Together these used 4.4 vCPU-hours."]}}